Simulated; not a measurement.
{"formula": "TiVO3", "space_group": "R3c", "property": "lattice thermal conductivity", "of": {"temperature_K": 600}, "method": {"name": "the phonons' Boltzmann equation with three-phonon, four-phonon and isotope scattering but none by spins, and wave-like tunnelling between branches, on forces from r²SCAN+U", "program": "The DFT code, phono3py 4.13 and FourPhonon 1.3, with our own scripts for the force constants", "known_error": "In our test of r²SCAN near 300 K on 44 crystals that are bonded in three dimensions, it lay typically 13% above single crystals' measured values and 50% above polycrystals', and one in ten was off by a factor of 2. None of those was a metal or a magnet, or held hydrogen."}, "notes": ["The crystal is taken as perfectly ordered, and any mixing of its elements on one kind of site, as in a solid solution, would usually lower the conductivity, and greatly if their masses differ widely.", "The conductivity is a mean over directions, for the perfect lattice as it is at 0 K, whether or not that survives to this temperature.", "The force constants were fitted to the forces in 142 randomly displaced supercells, with Born charges found by perturbation theory with PBEsol+U, on the crystal as relaxed in that, with a U of 2.4 eV on V.", "The forces are those of the antiferromagnetic state that was calculated, at 0 K. Heat that the spins carry is left out, and so is their scattering of phonons. That scattering would lower the lattice's part, above all where the spins are disordered. In our test at 300 K, MnF₂, MnO and MnTe, and NiO and Fe₂O₃ with a U, came out at 0.7 to 1.4 times their measured conductivities, but Cr₂O₃ at 3.4 times.", "The strongest bonds set the cubic forces' share, which says little of a loosely held atom.", "The carriers' medians are weighted by the heat that each mode carries, and that of the free path needn't be the product of the other two. These medians follow whichever modes still carry the heat, so more scattering can raise them.", "Branches are counted from the lowest at each wavevector.", "The phonons' mesh has 1,089 wavevectors, and a listed mode's share of the heat is that of all its equivalent wavevectors together. The modes nearest Γ also stand for the longer waves that the mesh misses, so their shares, and those of the lowest frequencies, depend on the mesh.", "Tunnelling between branches is in the conductivity, and is left out of the shares of the heat and of the medians.", "The grains' walls are taken to scatter every phonon. The values by axis within one grain have the bulk crystal's tunnelling.", "The heat capacity and the diffusivity too are the vibrations' alone.", "Wavevectors q are in the reciprocal axes of the conventional cell.", "The remaining notes are on the crystal's structure and ground state.", "In our tests on oxides, the gap in r²SCAN with a U missed measured ones by 0.5 eV on average, and was about as often too wide as too narrow.", "r²SCAN+U can choose the wrong magnetic order, or give one to a crystal that really has none."], "caution": "The crystal's structure or ground state is in some doubt; see the notes after the results.", "structure": {"cell": {"a": 5.079, "c": 13.973}, "sites": [["Ti", "6a", 0, 0, 0], ["V", "6a", 0, 0, 0.2003], ["O", "18b", 0.0122, 0.3689, 0.2685]], "relaxed_in": "r²SCAN+U (U = 1.4 eV on Ti and 1 eV on V)", "starting_structure": "a calculated one from the Materials Project"}, "values": {"conductivity_W_per_m_K": 6.9, "conductivity_by_axis_W_per_m_K": {"a": 6.5, "b": 6.5, "c": 7.7}, "isotopically_pure_conductivity_W_per_m_K": 6.9, "conductivity_in_100_nm_grains_W_per_m_K": 5.4, "conductivity_by_axis_within_one_100_nm_grain_W_per_m_K": {"a": 5.2, "b": 5.2, "c": 6.0}, "frequency_below_which_heat_is_carried_in_100_nm_grains_cm-1": {"50%": 127, "90%": 266}, "percent_of_heat_by_the_lowest_three_branches_in_100_nm_grains": 74, "lattice_thermal_diffusivity_mm2_per_s": 1.9, "isochoric_heat_capacity_MJ_per_m3_K": 3.7, "heat_carriers": {"median_free_path_nm": 14, "median_speed_km_per_s": 4.0, "median_lifetime_ps": 3.0, "percent_of_heat_capacity_that_carries_half_the_heat": 1.2}, "frequency_below_which_heat_is_carried_cm-1": {"50%": 110, "90%": 247}, "percent_of_heat_by_frequency_cm-1": {"0 to 50": 16, "50 to 100": 31, "100 to 150": 24, "150 to 200": 12, "200 to 250": 7, "250 to 300": 5, "300 to 350": 2, "over 350": 3}, "percent_of_heat_by_branch": {"1": 31, "2": 21, "3": 27, "4": 2, "5": 2, "6": 2, "7 to 30": 15}, "modes_that_carry_the_most_heat": [{"branch": 3, "at": "q = (1/11, 0, 0)", "equivalent_wavevectors": 6, "frequency_cm-1": 56, "speed_km_per_s": 8.1, "lifetime_ps": 16, "percent_of_heat": 6.1}, {"branch": 2, "at": "q = (0, 1/11, 1/3)", "equivalent_wavevectors": 6, "frequency_cm-1": 45, "speed_km_per_s": 4.2, "lifetime_ps": 32, "percent_of_heat": 3.3}, {"branch": 1, "at": "q = (1/11, 0, 0)", "equivalent_wavevectors": 6, "frequency_cm-1": 28, "speed_km_per_s": 4.1, "lifetime_ps": 34, "percent_of_heat": 3.3}, {"branch": 3, "at": "q = (0, 0, 1/3)", "equivalent_wavevectors": 2, "frequency_cm-1": 64, "speed_km_per_s": 8.0, "lifetime_ps": 19, "percent_of_heat": 3.1}, {"branch": 1, "at": "q = (1/11, 0, 1/3)", "equivalent_wavevectors": 6, "frequency_cm-1": 43, "speed_km_per_s": 4.0, "lifetime_ps": 32, "percent_of_heat": 3.0}, {"branch": 3, "at": "q = (1/11, 0, 1/3)", "equivalent_wavevectors": 6, "frequency_cm-1": 86, "speed_km_per_s": 8.0, "lifetime_ps": 6.2, "percent_of_heat": 2.3}, {"branch": 2, "at": "q = (1/11, 0, 0)", "equivalent_wavevectors": 6, "frequency_cm-1": 32, "speed_km_per_s": 4.7, "lifetime_ps": 14, "percent_of_heat": 1.7}, {"branch": 3, "at": "q = (0, 1/11, 1/3)", "equivalent_wavevectors": 6, "frequency_cm-1": 88, "speed_km_per_s": 8.1, "lifetime_ps": 4.3, "percent_of_heat": 1.6}], "heat_capacity_weighted_anharmonic_linewidth_percent_of_frequency": 2.9, "cubic_forces_at_classical_thermal_displacements_percent_of_harmonic": 24, "four_phonon_percent_of_heat_carrying_phonons_scattering": 7, "tunnelling_percent_of_conductivity": 9}, "ground_state": {"method": "r²SCAN+U", "program": "dft", "energy_above_hull_meV_per_atom": 16, "magnetic_order": "antiferromagnetic"}, "notes_on_the_results": {"notes": ["The conductivity would be 7% higher without four-phonon scattering, and unchanged in the relaxation-time approximation.", "Our own correction for the longest sound waves, which phono3py's mesh samples poorly, gives 11% of the conductivity.", "Tunnelling isn't calculated again for the mean values without four-phonon scattering, with one isotope of each element and in grains, but is held at 0.63 W/(m K).", "By the fitted force constants, the lowest optical mode at Γ is 217 cm⁻¹, moving the atoms mostly perpendicular to c, with 55% of its kinetic energy on Ti and 36% on V; and the lowest mode of the waves that double the cell, at q = (0, 1/2, 1), is 132 cm⁻¹, with 47% of its kinetic energy on Ti, 29% on V and 24% on O.", "A separate calculation of its harmonic spectrum, by frozen waves, found no imaginary mode at its own wavevectors.", "The remaining notes are on the crystal's structure and ground state.", "The crystal lies 16 meV per atom above another structure of this formula, one from the Materials Project in space group R-3."]}, "run_times": {"this_property": ["Drawing of randomly displaced supercells: 1 s on 4 vCPUs (AMD EPYC).", "r²SCAN+U single point, 146 runs (spin-polarised): from 12 s (30 atoms, 18 k-points) to 75 s (50 atoms, 50 k-points) on 16 vCPUs, summing to 54 min.", "PBEsol+U single point, 6 runs (10 atoms, spin-polarised): from 7 s (4×4×4 k-mesh, light settings) to 33 s (8×8×8 k-mesh) on 4 vCPUs (AMD EPYC), summing to 88 s.", "PBEsol+U search for the lowest filling of the orbitals, 2 runs (10 atoms, 3×3×3 k-mesh, spin-polarised, light settings): 3 to 5 s each on 4 vCPUs (AMD EPYC).", "PBEsol+U relaxation (10 atoms, 6×6×6 k-mesh, spin-polarised, 6 steps): 11 s on 16 vCPUs (AMD EPYC).", "PBEsol+U single point with band energies (10 atoms, 432 k-points, bands at 248 k-points, spin-polarised): 24 s on 16 vCPUs (AMD EPYC).", "PBEsol+U single point with band energies, 2 runs (10 atoms, 432 k-points, spin-polarised): 25 s (bands at 70 k-points) and 26 s (bands at 37 k-points) on 4 vCPUs (AMD EPYC).", "PBEsol+U DFPT permittivity and Born charges with their ground state (10 atoms, 6×6×6 k-mesh, 6×6×6 k-mesh for the field's response in a reduced basis, 800-point k-mesh for the sum of the electric susceptibility, spin-polarised): 2.8 min on 16 vCPUs (AMD EPYC).", "phono3py and FourPhonon, phonon Boltzmann transport with three-phonon scattering and randomly sampled four-phonon processes, after a fit of force constants to given forces (10 atoms, 1,089 three-phonon q-points): 4.0 min on 16 vCPUs (Intel Xeon).", "Together these used 17 vCPU-hours."]}}